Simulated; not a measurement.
{"formula": "Sr2In5Sn4", "space_group": "C2/m", "property": "orbital make-up of the electronic states", "method": {"name": "r²SCAN, with Löwdin's projections of the states", "program": "our DFT code", "known_error": "In our tests on 61 crystals, our DFT code and VASP agreed within 0.05 eV on a centre and 1 point on a share nine times in ten, but another choice of orbitals often changes a share by 10 to 60% of itself, and typically moves a centre by 0.1 eV, or by 0.3 for an early metal's d and 0.7 for a metal's p."}, "notes": ["Our DFT code projects the states on free atoms' orbitals, made orthogonal by Löwdin's method, and our own script averages over energy, so counts and shares are approximate.", "A shell's centre is the mean energy of the middle 80% of its filled states, over all its element's atoms, and its marks are the means around their 10% and 90% points. Its count includes its share of the bonds, so a formally empty shell has one too.", "Energies are from the Fermi level, and states are counted down to −17 eV. A shell may have gaps between its marks, so its centre is a mean and needn't be a level. Weight in a distant band can pull a mark far out, and the centre too.", "Densities of states are of both spins, and are converged to about 5%, except beside narrow peaks and in dips. Those at the Fermi level are averaged over about 0.1 eV, so beside a steep edge they take in its tail.", "The rest of the states lies in shells that aren't named, such as most elements' outer s, or in no orbital, as between the atoms. Most metals' empty p shells aren't projected on, so their neighbours' counts and shares take in part of that weight.", "The empty d shell of Sr is projected on for the shares, and not for the counts.", "The d shell of Sr is wide enough to take in part of the neighbours' states, so its weight at the Fermi level can be too high.", "These states are calculated without spin–orbit coupling, which would split In 5p and Sn 5p.", "The remaining notes are on the crystal's structure and ground state.", "r²SCAN puts grey tin, the reference for Sn, about 0.1 eV per atom too far below white tin, the metal (against the real difference in Mehl et al., arXiv:2010.07168). So a metal's formation energy can be about 0.1 eV too high for each Sn atom, as our fit to measured intermetallics also finds, with a wide scatter. That changes its energy above the hull only where elemental Sn is a competing phase."], "values": {"filled_shells": {"In 5s": {"electrons_per_atom": 1.3, "centre_eV": -5.02, "lower_mark_eV": -8.7, "upper_mark_eV": -1.3}, "In 5p": {"electrons_per_atom": 1.9, "centre_eV": -3.29, "lower_mark_eV": -8.2, "upper_mark_eV": -0.6}, "Sn 5s": {"electrons_per_atom": 1.5, "centre_eV": -6.97, "lower_mark_eV": -9.3, "upper_mark_eV": -2.7}, "Sn 5p": {"electrons_per_atom": 2.8, "centre_eV": -2.5, "lower_mark_eV": -6.2, "upper_mark_eV": -0.5}}, "states_at_the_fermi_level_per_eV_per_atom": 0.37, "mean_states_per_eV_per_atom_in_ranges_from_the_fermi_level": {"−1.5 to 0 eV": 0.49, "−0.3 to 0 eV": 0.42, "0 to 0.3 eV": 0.33, "0 to 1.5 eV": 0.44}, "shares_at_the_fermi_level_percent": {"Sn 5p": 39, "In 5p": 26, "In 5s": 13, "Sr 4d": 12, "Sn 5s": 5, "the rest": 4}, "states_at_the_fermi_level_per_eV_per_atom_of_its_element": {"Sr 4d": 0.25, "In 5s": 0.11, "In 5p": 0.22, "Sn 5s": 0.049, "Sn 5p": 0.4}}, "structure": {"cell": {"a": 12.931, "b": 6.351, "c": 8.496, "beta": 111.71}, "sites": [["Sr", "4i", 0.1942, 0, 0.8082], ["In", "2a", 0, 0, 0], ["In", "8j", 0.0891, 0.2464, 0.4138], ["Sn", "4i", 0.2481, 0, 0.2854], ["Sn", "4i", 0.4449, 0, 0.1258]], "relaxed_in": "r²SCAN", "starting_structure": "a calculated one from the Alexandria database"}, "ground_state": {"method": "r²SCAN", "program": "our DFT code", "energy_above_hull_meV_per_atom": 77, "magnetic_order": "none"}, "notes_on_the_results": {"notes": ["Within 1.5 eV of the Fermi level the density of states, per eV and atom and averaged over about 0.1 eV, is highest (0.63) at the upper end of that range. Within 1.5 eV of the Fermi level it is lowest (0.30) at +0.30 eV."]}, "run_times": {"this_property": ["Our DFT code, r²SCAN single point with density of states, 2 runs (11 atoms, 245 k-points, 1,296-point k-mesh for the density of states): 63 to 70 s each on 16 vCPUs (AMD EPYC).", "Of these, the runs added for the analysis of the shells (methods run: r²SCAN) used 19 vCPU-minutes.", "Of these, the runs added for the analysis of the Fermi level (methods run: r²SCAN) used 17 vCPU-minutes.", "A calculation may also rest on runs that weren't added for it."]}}